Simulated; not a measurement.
{"formula": "C14H17N5OS2Zn", "space_group": "P-1", "property": "electric field gradients and quadrupole couplings", "method": {"name": "r²SCAN+rVV10", "program": "dft", "known_error": "In our tests on 74 crystals, 83 quadrupole couplings of various elements lay typically 10% from the measured ones, and within 25% four times in five, though small ones can be far off."}, "notes": ["The gradients are for atoms at rest. Vzz is the tensor's principal value of largest size. A coupling is the size of eQVzz/h, for the isotope's tabulated quadrupole moment Q (Stone, IAEA, INDC(NDS)-0833, 2021). A site's number counts its element's sites in the structure's order.", "Our tests had no ²H, and no ¹⁴N in a molecule. Where water or a CH₃, NH₃ or NH₄ group turns, a measured coupling is an average, and can be far smaller.", "The remaining notes are on the crystal's structure and ground state.", "In a crystal of molecules, the gap in r²SCAN+rVV10 was typically 35 to 45% narrower than by G₀W₀ in our tests."], "caution": "Some of these results are doubtful; see the notes after them.", "values": {"sites": {"Zn": {"Vzz_1e21_V_per_m2": 3.25, "asymmetry": 0.93, "isotope": "67Zn", "quadrupole_coupling_size_MHz": 9.58, "highest_NQR_line_MHz": 2.56}, "C1": {"Vzz_1e21_V_per_m2": 2.56, "asymmetry": 0.17}, "C2": {"Vzz_1e21_V_per_m2": 2.71, "asymmetry": 0.23}, "C3": {"Vzz_1e21_V_per_m2": 3.64, "asymmetry": 0.26}, "C4": {"Vzz_1e21_V_per_m2": 3.54, "asymmetry": 0.26}, "C5": {"Vzz_1e21_V_per_m2": 3.21, "asymmetry": 0.65}, "C6": {"Vzz_1e21_V_per_m2": -3.45, "asymmetry": 0.02}, "C7": {"Vzz_1e21_V_per_m2": -3.48, "asymmetry": 0.04}, "C8": {"Vzz_1e21_V_per_m2": 3.49, "asymmetry": 0.11}, "C9": {"Vzz_1e21_V_per_m2": 2.62, "asymmetry": 0.43}, "C10": {"Vzz_1e21_V_per_m2": 2.33, "asymmetry": 0.8}, "C11": {"Vzz_1e21_V_per_m2": 3.89, "asymmetry": 0.02}, "C12": {"Vzz_1e21_V_per_m2": 2.78, "asymmetry": 0.24}, "C13": {"Vzz_1e21_V_per_m2": 3.99, "asymmetry": 0.2}, "C14": {"Vzz_1e21_V_per_m2": 3.35, "asymmetry": 0.1}, "O": {"Vzz_1e21_V_per_m2": -19.1, "asymmetry": 0.84, "isotope": "17O", "quadrupole_coupling_size_MHz": 11.8, "highest_NQR_line_MHz": 3.2}, "N1": {"Vzz_1e21_V_per_m2": -1.36, "asymmetry": 0.55, "Vzz_axis": "towards a neighbouring C", "isotope": "14N", "quadrupole_coupling_size_MHz": 0.67, "highest_NQR_line_MHz": 0.594}, "N2": {"Vzz_1e21_V_per_m2": -8.33, "asymmetry": 0.05, "Vzz_axis": "at 69° to its shortest bond (to C)", "isotope": "14N", "quadrupole_coupling_size_MHz": 4.12, "highest_NQR_line_MHz": 3.14}, "N3": {"Vzz_1e21_V_per_m2": -1.83, "asymmetry": 0.13, "Vzz_axis": "towards a neighbouring C", "isotope": "14N", "quadrupole_coupling_size_MHz": 0.902, "highest_NQR_line_MHz": 0.705}, "N4": {"Vzz_1e21_V_per_m2": -8.19, "asymmetry": 0.23, "Vzz_axis": "at 58° to its shortest bond (to C)", "isotope": "14N", "quadrupole_coupling_size_MHz": 4.05, "highest_NQR_line_MHz": 3.27}, "N5": {"Vzz_1e21_V_per_m2": -6.35, "asymmetry": 0.15, "Vzz_axis": "along a", "isotope": "14N", "quadrupole_coupling_size_MHz": 3.14, "highest_NQR_line_MHz": 2.47}, "H1": {"Vzz_1e21_V_per_m2": 2.8, "asymmetry": 0.07, "isotope": "2H", "quadrupole_coupling_size_MHz": 0.194, "highest_NQR_line_MHz": 0.148}, "H2": {"Vzz_1e21_V_per_m2": 2.74, "asymmetry": 0.06, "isotope": "2H", "quadrupole_coupling_size_MHz": 0.189, "highest_NQR_line_MHz": 0.145}, "H3": {"Vzz_1e21_V_per_m2": 2.58, "asymmetry": 0.07, "isotope": "2H", "quadrupole_coupling_size_MHz": 0.178, "highest_NQR_line_MHz": 0.137}, "H4": {"Vzz_1e21_V_per_m2": 2.61, "asymmetry": 0.06, "isotope": "2H", "quadrupole_coupling_size_MHz": 0.18, "highest_NQR_line_MHz": 0.138}, "H5": {"Vzz_1e21_V_per_m2": 2.69, "asymmetry": 0.06, "isotope": "2H", "quadrupole_coupling_size_MHz": 0.186, "highest_NQR_line_MHz": 0.142}, "H6": {"Vzz_1e21_V_per_m2": 2.67, "asymmetry": 0.06, "isotope": "2H", "quadrupole_coupling_size_MHz": 0.184, "highest_NQR_line_MHz": 0.141}, "H7": {"Vzz_1e21_V_per_m2": 2.59, "asymmetry": 0.05, "isotope": "2H", "quadrupole_coupling_size_MHz": 0.179, "highest_NQR_line_MHz": 0.137}, "H8": {"Vzz_1e21_V_per_m2": 2.6, "asymmetry": 0.08, "isotope": "2H", "quadrupole_coupling_size_MHz": 0.179, "highest_NQR_line_MHz": 0.138}, "H9": {"Vzz_1e21_V_per_m2": 2.79, "asymmetry": 0.05, "isotope": "2H", "quadrupole_coupling_size_MHz": 0.193, "highest_NQR_line_MHz": 0.147}, "H10": {"Vzz_1e21_V_per_m2": 2.72, "asymmetry": 0.07, "isotope": "2H", "quadrupole_coupling_size_MHz": 0.188, "highest_NQR_line_MHz": 0.144}, "H11": {"Vzz_1e21_V_per_m2": 2.59, "asymmetry": 0.06, "isotope": "2H", "quadrupole_coupling_size_MHz": 0.179, "highest_NQR_line_MHz": 0.137}, "H12": {"Vzz_1e21_V_per_m2": 2.62, "asymmetry": 0.04, "isotope": "2H", "quadrupole_coupling_size_MHz": 0.181, "highest_NQR_line_MHz": 0.137}, "H13": {"Vzz_1e21_V_per_m2": 2.64, "asymmetry": 0.06, "isotope": "2H", "quadrupole_coupling_size_MHz": 0.183, "highest_NQR_line_MHz": 0.14}, "H14": {"Vzz_1e21_V_per_m2": 2.79, "asymmetry": 0.06, "isotope": "2H", "quadrupole_coupling_size_MHz": 0.193, "highest_NQR_line_MHz": 0.148}, "H15": {"Vzz_1e21_V_per_m2": 2.82, "asymmetry": 0.03, "isotope": "2H", "quadrupole_coupling_size_MHz": 0.195, "highest_NQR_line_MHz": 0.148}, "H16": {"Vzz_1e21_V_per_m2": 2.69, "asymmetry": 0.07, "isotope": "2H", "quadrupole_coupling_size_MHz": 0.186, "highest_NQR_line_MHz": 0.142}, "H17": {"Vzz_1e21_V_per_m2": 2.71, "asymmetry": 0.07, "isotope": "2H", "quadrupole_coupling_size_MHz": 0.187, "highest_NQR_line_MHz": 0.144}, "S1": {"Vzz_1e21_V_per_m2": 20.4, "asymmetry": 0.03, "isotope": "33S", "quadrupole_coupling_size_MHz": 34.2, "highest_NQR_line_MHz": 17.1}, "S2": {"Vzz_1e21_V_per_m2": 20.1, "asymmetry": 0.04, "isotope": "33S", "quadrupole_coupling_size_MHz": 33.7, "highest_NQR_line_MHz": 16.9}}}, "structure": {"cell": {"a": 8.028, "b": 8.349, "c": 13.184, "alpha": 100.88, "beta": 103.4, "gamma": 99.57}, "sites": [["Zn", "2i", 0.1273, 0.1479, 0.2628], ["C", "2i", 0.0658, 0.2508, 0.038], ["C", "2i", 0.076, 0.4786, 0.1838], ["C", "2i", 0.1222, 0.5633, 0.8497], ["C", "2i", 0.1327, 0.7789, 0.9919], ["C", "2i", 0.1471, 0.8763, 0.4126], ["C", "2i", 0.1909, 0.3708, 0.4876], ["C", "2i", 0.2358, 0.0983, 0.8352], ["C", "2i", 0.2267, 0.7683, 0.466], ["C", "2i", 0.3376, 0.3816, 0.1752], ["C", "2i", 0.3818, 0.9411, 0.3444], ["C", "2i", 0.3895, 0.7454, 0.4547], ["C", "2i", 0.4242, 0.233, 0.1667], ["C", "2i", 0.4573, 0.0439, 0.2808], ["C", "2i", 0.469, 0.8329, 0.3924], ["O", "2i", 0.189, 0.6287, 0.9623], ["N", "2i", 0.1024, -0.0019, 0.7973], ["N", "2i", 0.1452, 0.328, 0.154], ["N", "2i", 0.1576, 0.3153, 0.3943], ["N", "2i", 0.223, 0.9611, 0.3536], ["N", "2i", 0.3616, 0.1272, 0.2309], ["H", "2i", 0.0175, 0.8938, 0.4164], ["H", "2i", 0.1045, 0.1319, 0.0178], ["H", "2i", 0.1175, 0.3334, -0.0084], ["H", "2i", 0.1248, 0.5742, 0.1444], ["H", "2i", 0.1239, 0.5263, 0.2707], ["H", "2i", 0.1734, 0.4516, 0.8299], ["H", "2i", 0.17, 0.6551, 0.8073], ["H", "2i", 0.1889, 0.8726, 0.9538], ["H", "2i", 0.1612, 0.7023, 0.514], ["H", "2i", 0.1848, 0.8239, 0.0789], ["H", "2i", 0.3698, 0.4566, 0.1196], ["H", "2i", 0.3896, 0.1606, 0.0833], ["H", "2i", 0.388, 0.4603, 0.2568], ["H", "2i", 0.4052, 0.1834, 0.6197], ["H", "2i", 0.4537, 0.6604, 0.4942], ["H", "2i", 0.4069, 0.9511, 0.7208], ["H", "2i", 0.433, 0.7245, 0.8074], ["S", "2i", 0.2356, 0.4495, 0.6147], ["S", "2i", 0.4207, 0.2298, 0.8896]], "relaxed_in": "r²SCAN+rVV10", "starting_structure": "a measured one from the Crystallography Open Database"}, "ground_state": {"method": "r²SCAN+rVV10", "program": "dft", "energy_above_hull_meV_per_atom": 232, "magnetic_order": "none"}, "notes_on_the_results": {"notes": ["By Löwdin's projections, N2's p orbital along the axis of Vzz holds 1.64 electrons, and the two across it 1.16 each on average; N4's p orbital along the axis of Vzz holds 1.60 electrons, and the two across it 1.17 each on average; N5's p orbital along the axis of Vzz holds 1.57 electrons, and the two across it 1.20 each on average. These counts move charge from anions to cations, so they compare only between sites with like neighbours, and to about 0.03 electron. In our tests such counts followed large changes of a gradient, but not always those of about 10%.", "Where the asymmetry is near 1, Vzz's sign and axis say little.", "The remaining notes are on the crystal's structure and ground state.", "Its volume ends 7% smaller than in the measured structure from which it began. The calculation leaves out thermal and zero-point expansion."]}, "run_times": {"this_property": ["r²SCAN+rVV10 single point with electric field gradients (80 atoms, 64 k-points): 45 s on 16 vCPUs (Intel Xeon).", "r²SCAN+rVV10 single point (80 atoms, 64 k-points): 1.9 min on 16 vCPUs (Intel Xeon).", "Together these used 43 vCPU-minutes."]}}